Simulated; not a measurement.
{"formula": "Zr5Sb3P", "space_group": "P6_3/mcm", "property": "Bader charges", "method": {"name": "r²SCAN, with Bader's analysis of the density", "program": "our DFT code", "known_error": "In our tests on over 100 crystals, our DFT code's and VASP's mean charges of an element differed by 0.01 e in the median, and by about 0.3 e at most, in perchlorates, where our DFT code's match a calculation with all the electrons."}, "notes": ["Sites are numbered by element in the order of the structure's list, and are given only where an element's atoms differ by 0.05 e or more.", "A Bader charge is not an oxidation state: in a salt it's usually smaller, and in an alloy it also counts how the atoms share the space.", "Our own script averages the atoms' charges, and gives any maximum of the density on a bond between two like atoms of a non-metal or metalloid to those atoms.", "Electrons between the atoms, as in an electride, count as an atom's unless the density has a maximum there.", "The values leave out spin–orbit coupling."], "values": {"mean_charges_e": {"Zr": 1.26, "Sb": -1.56, "P": -1.62}, "charges_of_unlike_sites_e": {"Zr1": 1.05, "Zr2": 1.4}, "mean_basin_volumes_Å3": {"Zr": 16.0, "Sb": 29.6, "P": 20.5}}, "structure": {"cell": {"a": 8.521, "c": 6.012}, "sites": [["Zr", "4d", "1/3", "2/3", 0], ["Zr", "6g", 0.2505, 0, 0.25], ["Sb", "6g", 0.6004, 0, 0.25], ["P", "2b", 0, 0, 0]], "relaxed_in": "r²SCAN", "starting_structure": "a calculated one from the Materials Project"}, "ground_state": {"method": "r²SCAN", "program": "our DFT code", "energy_above_hull_meV_per_atom": 19, "magnetic_order": "none"}, "run_times": {"this_property": ["Our DFT code, r²SCAN single point with Bader charges (18 atoms, 288 k-points): 48 s on 4 vCPUs (AMD EPYC)."]}}